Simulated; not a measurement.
{"formula": "MgCO3", "space_group": "R-3c", "property": "large polarons", "method": {"name": "r²SCAN, by Fröhlich's model and Feynman's solution of it, from the band masses, the Born charges and the vibrations at Γ", "program": "dft", "known_error": "In our tests on six simple semiconductors and halides, the electrons' coupling lay within 20% of the value that follows from measurements in five (listed by Devreese, arXiv:cond-mat/0004497) and was half of it in CuCl (whose measured phonon we took from memory), and holes, edges of d or f bands and compounds of Pb, Bi or Po weren't tested."}, "notes": ["Masses are in electron masses, at the polar phonons' energy from each band edge, and α is the Fröhlich coupling. The model leaves out short-range forces, which can trap a carrier whatever its α.", "Here k is in the reciprocal vectors of the cell that is given.", "The remaining notes are on the crystal's structure and ground state.", "The gap in r²SCAN is typically 20 to 30% too narrow, by our tests."], "caution": "Some of these results are doubtful; see the notes after them.", "values": {"electron_frohlich_coupling": 3.46, "electron_polaron_binding_meV": 283, "electron_polaron_mass_m_e": 2.7, "hole_frohlich_coupling": 6.94, "hole_polaron_binding_meV": null, "hole_polaron_mass_m_e": null, "mean_longitudinal_polar_phonon_meV": 78}, "structure": {"cell": {"a": 4.636, "c": 14.949}, "sites": [["Mg", "6b", 0, 0, 0], ["C", "6a", 0, 0, 0.25], ["O", "18e", 0.277, 0, 0.25]], "relaxed_in": "r²SCAN", "starting_structure": "a measured one from the Crystallography Open Database"}, "ground_state": {"method": "r²SCAN", "program": "dft", "energy_above_hull_meV_per_atom": 0, "magnetic_order": "none"}, "notes_on_the_results": {"notes": ["ε∞ is 2.66 and ε₀ is 6.53, and 1/ε∞ − 1/ε₀, as a mean over directions, is 0.223. The longitudinal polar modes that screen most lie between 59 and 198 meV. One mean stands for them only roughly.", "Electrons, at a point near k = (0, 0, 1): the conductivity mass is 1.3, and α uses ⟨√m⟩² = 1.3. Summed over the polar modes, α is 3.46, and with a mean phonon of 78 meV the length √(ħ/2mω) is 6.2 Å. The polaron is bound by 283 meV, and its mass is 2.7.", "Holes, at a point near k = (0.31, 0.31, 0): the conductivity mass is 3.1, and α uses ⟨√m⟩² = 4.7, over 2 bands. Summed over the polar modes, α is 6.94, and with a mean phonon of 74 meV the length √(ħ/2mω) is 3.3 Å. The polaron is bound by 598 meV, and its mass is 120. With the band's anisotropy, the coupling is taken to add to the polaron's mass as α = 8.25 would in a round band. The bands' mixing, which is left out, would make the polaron heavier. By direction and band, the masses run from about 1.5 to 72 or more, so one mass stands for them only roughly. The polaron's binding and mass count as no value, since so strongly coupled a carrier may well trap itself and hop, which a large polaron's model doesn't describe.", "The remaining notes are on the crystal's structure and ground state.", "Learned potentials relaxed some other structures of this formula and put them higher, and DFT didn't calculate them, so one may still be lower."]}, "run_times": {"this_property": ["r²SCAN DFPT Γ-point phonons, permittivity and Born charges with their ground state (10 atoms, 100 k-points): 36 s on 16 vCPUs (Intel Xeon).", "r²SCAN single point with band energies, 4 runs (10 atoms, 100 k-points): from 2 s (bands at 1 k-point) to 6 s (bands at 197 k-points) on 4 vCPUs (AMD EPYC), summing to 14 s.", "Together these used 11 vCPU-minutes."]}}